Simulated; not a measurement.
{"subject": "A step of wet etching: the Hf–O bond of Hf(OH)₃–OHf(OH)₃, attacked in water by HF, with 3 further water molecules", "context": "The cluster is a free molecule that stands for one site of HfO₂, with no lattice to hold it. A metal starts with at most four neighbours here, fewer than it has in many solids, and so may react far more easily than its film. Its levels include its uptake of water, which is taken to be fast, so they aren't like for like with a nonmetal's. It can take up only the case's own few waters, which it shares with any second metal, so it may still have too few. The etchant is met in dilute HF. Clusters and etchants are crossed systematically, so this needn't be a workable etch, and one step's rate isn't a film's etch rate.", "cluster_smiles": "[OH][Hf]([OH])([OH])[O:2][Hf:1]([OH])([OH])[OH]", "etchant_smiles": "[FH:3]", "numbered_atoms": "1 is the centre, 2 leaves it, and 3 or an atom like it attacks. Protons on N, O, S and halogens are free to move, so the names are of the starting forms.", "total_charge": 0, "method": {"search": "A learned potential (OrbMol-v2), with a correction for the solvent that we fitted to DFT, searched at random for the complexes, intermediates and saddles, with protons passing directly or by way of the other molecules. It kept only paths on which the named etchant breaks the named bond, though a water may bind the centre too, and which leave the cluster's other bonds whole. So an attack by another of the molecules, on another bond or on a capping group may be faster. It also left out structures with a further bridge to a metal, which can be much lower. Most of that search ran on a quicker network that we taught to copy the potential, which then refined the lowest. A second search tried more of the waters on each metal, and other ways of sharing them and their protons, at the minima and saddles of the likelier paths, and a third did so again at those that then seemed to decide the barrier. DFT converged those that seemed clearly lower, and ωB97M-V chose among them. B3LYP-D4 binds each of a metal's ligands about 10 kJ/mol more weakly than ωB97M-V. That, and its liking for H₃O⁺, were then allowed for in choosing those forms, the paths and the side wells. All structures are closed shells, so no path by way of radicals, or of the solid's own electrons and holes, was searched.", "structures_and_vibrations": "B3LYP-D4 in PySCF, in a C-PCM continuum of water with SMD's radii (but at least 2 Å for metals), then converged the lowest candidates, followed each saddle downhill to both its ends by relaxations in short steps, and gave the vibrations, by differences of its forces. Its basis is def2-SVP on H to F, and def2-TZVP on heavier atoms without the main groups' f functions, with diffuse functions on N, chalcogens and halogens. Every structure, vibration and energy here is from DFT or beyond. ", "energies": "Final energies are single points by PySCF, in the def2-TZVPD basis with density fitting, in SMD's continuum of water at 25 °C, with SMD18's radii for Br and I and at least 2 Å for each metal. Elements past Kr have def2's scalar-relativistic core potentials, and there is no other relativity, no spin–orbit coupling and no counterpoise correction. The second continuum is C-PCM, with 1.2 times the van der Waals radii (1.32 Å for H, and at least 2.4 Å for metals) and no surface tensions. The values in a vacuum are on the same structures. There most ions with two or more negative charges don't bind their last electrons, which only the basis holds in. CCSD(T) is a composite estimate of its basis limit in a vacuum, with ωB97M-V's solvation energy added: Hartree–Fock in quadruple zeta, MP2's correlation extrapolated from triple and quadruple zeta (both by PySCF), and Psi4's DLPNO-CCSD(T) less its local MP2 in triple zeta, with its normal cut-offs, but for a tight one on pairs and looser ones on triples. The bases are jun-cc-pV(n+d)Z for H, B to F and Al to Cl, cc-pwCVnZ for the d block, and aug-cc-pwCVnZ less its highest diffuse shell for the heavier p block, with core potentials from Cu on. The d block's outer cores and the heavier p block's d shells are correlated, and other cores are frozen. On 14 small reactions of ours, the local approximation was 0.014 eV (0.6% of their mean size) from canonical CCSD(T) on average, and at most 0.04 eV (3%), and bound every complex a little too weakly.", "charges_and_bond_orders": "Charges, Wiberg's bond orders (both in intrinsic atomic orbitals) and frontier levels are ωB97M-V's in SMD. Atoms are numbered by their lines in that point's own structure, and angles are in degrees.", "free_energies": "A free energy adds to each method's energy the zero-point and thermal terms of a rigid rotor and harmonic oscillator, with Grimme's free-rotor entropy for soft modes, at 1 mol/L. Each state is the lowest arrangement that was found for it, with no symmetry number or entropy of conformers, so values are for one bond. Changes of conformer and of hydrogen bonds, the moves of protons away from an intermediate's centre or within the reactants' and products' complexes, and a metal's uptake of water are all taken to be fast.", "barriers_and_rates": "The barrier is the largest rise in free energy along the path, from the separate reactants, their complex, or any intermediate that is reached before that rise's top. B3LYP-D4, with estimated thermal terms, judges which minima off the path are so reached. But where such a minimum seemed deep enough to raise the barrier, and its way in lay within about 30 kJ/mol of that top, ωB97M-V at 25 °C settles it for all methods. Every method's barrier is along the path that is lowest by ωB97M-V, which needn't be its own lowest. Rates are Eyring's, with no tunnelling or recrossing. The continuum is that of pure water at 25 °C at every temperature, which is a rough stand-in for a hot or concentrated bath, and its own entropy is counted in the energy. Bringing molecules together costs a gas's entropy here, so a barrier from the separate reactants probably grows too fast with temperature, by roughly 15 kJ/mol in 100 K, and these rates give no reliable activation energy."}, "known_errors": "These calculations missed their check against measurements, in every method. On 31 measured rates of molecules in water, ωB97M-V's barriers are 13 kJ/mol (17%) off on average, which is over a hundredfold in rate. It orders 49 of 53 clearly different pairs of molecules' rates rightly, but its differences are about as far off as the measured ones are large. Against 19 etch rates of Si, Ge and their compounds, each taken as one site's barrier, it's 27 kJ/mol (30%) off, and orders only 16 of 21 clear pairs rightly, so it doesn't predict selectivities. Its 22 activation energies are 30 kJ/mol (51%) too low on average. No molecule tested an oxidation, fluoride's attack on Si, or any bond of Si or Ge but Si–O, and nothing tested HfO₂, ZrO₂, a low-k film or any III–V compound but AlN. For metals, ωB97M-V's barriers are 15 kJ/mol (29%) too low on average for eight exchanges on dissolved Al and Ga. Against nine etch rates of metals' oxides they are 44 (54%) too low, and order only 8 of 14 clear pairs rightly. In our own tests, three new searches in place of the one, with an earlier and less thorough way of following them up, moved 102 barriers by 4 kJ/mol (6%) on average, 13 of them by over 10, and by at most 26. Converging and vibrating the structures again in a triple-zeta basis on every atom moved 21 smaller cases' barriers by 1.2 kJ/mol (1.4%) on average, and by at most 4. The forces leave out the grid's response. Adding it, on a finer grid, moved 34 structures' free energies by 0.3 kJ/mol on average (0.4% of a typical barrier), and by at most 3.", "separate_reactants": {"about": "The zero of every level is the cluster alone at 1 mol/L, and the etchant together with its waters at 1 mol/L, each in the continuum. Its metal has taken up no more water there, so the other levels include any that it then binds.", "cluster": {"centre": "Hf6", "centre's_charge": 1.86, "centre's_neighbours": [{"atoms": "Hf6–O5", "group": "O(Hf), which leaves", "length_ang": 1.968, "bond_order": 0.92, "charge": -0.86, "hydrogen_bonds_accepted": 0}, {"atoms": "Hf6–O7", "group": "OH", "length_ang": 1.984, "bond_order": 0.88, "charge": -0.87, "hydrogen_bonds_accepted": 0, "angle_from_the_leaving_atom": 113}, {"atoms": "Hf6–O8", "group": "OH", "length_ang": 2.009, "bond_order": 0.8, "charge": -0.87, "hydrogen_bonds_accepted": 1, "angle_from_the_leaving_atom": 103}, {"atoms": "Hf6–O9", "group": "OH", "length_ang": 1.998, "bond_order": 0.85, "charge": -0.88, "hydrogen_bonds_accepted": 0, "angle_from_the_leaving_atom": 109}], "highest_filled_eV": -10.87, "lowest_empty_eV": 0.514}, "etchant_with_its_waters": {"molecules": "HF + 3 H₂O", "highest_filled_eV": -11.694}}, "mechanism": "binding first: the metal takes a new group, beside its waters or in place of one, and the bond breaks afterwards", "lowest_path_found": [{"point": "the reactants' complex", "molecules": "Hf₂H₁₂O₁₀ + HF", "free_energy_at_25_C_kJ_per_mol": {"ωB97M-V": -88.3, "PBE0-D3(BJ)": -66.4, "r²SCAN-D4": -83.0, "LC-ωPBE-D3(BJ)": -87.3, "ωB97M-V in C-PCM": -124.1}, "energy_without_thermal_terms_by_ωB97M-V_kJ_per_mol": -153.6, "centre": "Hf6", "centre's_charge": 1.81, "centre's_neighbours": [{"atoms": "Hf6–O5", "group": "OH(Hf), which leaves", "length_ang": 2.173, "bond_order": 0.47, "charge": -0.82, "hydrogen_bonds_accepted": 0}, {"atoms": "Hf6–O7", "group": "OH", "length_ang": 2.036, "bond_order": 0.72, "charge": -0.84, "hydrogen_bonds_accepted": 1, "angle_from_the_leaving_atom": 86}, {"atoms": "Hf6–O8", "group": "OH", "length_ang": 1.962, "bond_order": 0.98, "charge": -0.81, "hydrogen_bonds_accepted": 0, "angle_from_the_leaving_atom": 173}, {"atoms": "Hf6–O9", "group": "OH", "length_ang": 2.095, "bond_order": 0.61, "charge": -0.8, "hydrogen_bonds_accepted": 1, "angle_from_the_leaving_atom": 81}, {"atoms": "Hf6–O12", "group": "OH", "length_ang": 2.036, "bond_order": 0.73, "charge": -0.85, "hydrogen_bonds_accepted": 1, "angle_from_the_leaving_atom": 86}]}, {"point": "saddle 1", "what": "Between the two ends of its descents, Hf6–F10 forms.", "unstable_mode_per_cm": "82i", "that_mode_mostly_changes": ["Hf6–F10"], "free_energy_at_25_C_kJ_per_mol": {"ωB97M-V": -73.8, "PBE0-D3(BJ)": -45.0, "r²SCAN-D4": -67.1, "LC-ωPBE-D3(BJ)": -68.9, "ωB97M-V in C-PCM": -94.9}, "energy_without_thermal_terms_by_ωB97M-V_kJ_per_mol": -153.0, "centre": "Hf6", "centre's_charge": 1.79, "centre's_neighbours": [{"atoms": "Hf6–O5", "group": "OH(Hf), which leaves", "length_ang": 2.133, "bond_order": 0.52, "charge": -0.81, "hydrogen_bonds_accepted": 0}, {"atoms": "Hf6–O7", "group": "OH", "length_ang": 1.979, "bond_order": 0.92, "charge": -0.84, "hydrogen_bonds_accepted": 0, "angle_from_the_leaving_atom": 110}, {"atoms": "Hf6–O8", "group": "OH", "length_ang": 2.01, "bond_order": 0.82, "charge": -0.89, "hydrogen_bonds_accepted": 0, "angle_from_the_leaving_atom": 134}, {"atoms": "Hf6–O9", "group": "OH", "length_ang": 2.01, "bond_order": 0.84, "charge": -0.88, "hydrogen_bonds_accepted": 0, "angle_from_the_leaving_atom": 95}, {"atoms": "Hf6–F10", "group": "F", "length_ang": 2.968, "bond_order": 0.09, "charge": -0.69, "hydrogen_bonds_accepted": 2, "angle_from_the_leaving_atom": 73}, {"atoms": "Hf6–O12", "group": "OH₂", "length_ang": 2.302, "bond_order": 0.33, "charge": -0.72, "hydrogen_bonds_accepted": 0, "angle_from_the_leaving_atom": 77}]}, {"point": "intermediate 1", "what": "an intermediate with the bond whole, and a new group other than water on the metal", "molecules": "Hf₂H₁₃O₁₀F", "free_energy_at_25_C_kJ_per_mol": {"ωB97M-V": -154.7, "PBE0-D3(BJ)": -119.4, "r²SCAN-D4": -141.2, "LC-ωPBE-D3(BJ)": -150.4, "ωB97M-V in C-PCM": -206.6}, "energy_without_thermal_terms_by_ωB97M-V_kJ_per_mol": -219.5, "centre": "Hf6", "centre's_charge": 1.73, "centre's_neighbours": [{"atoms": "Hf6–O5", "group": "OH(Hf), which leaves", "length_ang": 2.194, "bond_order": 0.44, "charge": -0.82, "hydrogen_bonds_accepted": 0}, {"atoms": "Hf6–O7", "group": "OH", "length_ang": 2.086, "bond_order": 0.61, "charge": -0.87, "hydrogen_bonds_accepted": 1, "angle_from_the_leaving_atom": 83}, {"atoms": "Hf6–O8", "group": "OH₂", "length_ang": 2.336, "bond_order": 0.3, "charge": -0.7, "hydrogen_bonds_accepted": 0, "angle_from_the_leaving_atom": 85}, {"atoms": "Hf6–O9", "group": "OH", "length_ang": 2.051, "bond_order": 0.71, "charge": -0.83, "hydrogen_bonds_accepted": 1, "angle_from_the_leaving_atom": 86}, {"atoms": "Hf6–F10", "group": "F", "length_ang": 2.024, "bond_order": 0.61, "charge": -0.61, "hydrogen_bonds_accepted": 0, "angle_from_the_leaving_atom": 84}, {"atoms": "Hf6–O12", "group": "OH", "length_ang": 1.969, "bond_order": 0.94, "charge": -0.82, "hydrogen_bonds_accepted": 0, "angle_from_the_leaving_atom": 177}], "imaginary_modes_counted_as_real_per_cm": ["25i"]}, {"point": "saddle 2", "what": "Between the two ends of its descents, Hf6–O5 breaks and H21 moves from O9 to O11.", "unstable_mode_per_cm": "74i", "that_mode_mostly_changes": ["O5–Hf6"], "free_energy_at_25_C_kJ_per_mol": {"ωB97M-V": -96.5, "PBE0-D3(BJ)": -69.8, "r²SCAN-D4": -90.7, "LC-ωPBE-D3(BJ)": -93.3, "ωB97M-V in C-PCM": -137.2}, "energy_without_thermal_terms_by_ωB97M-V_kJ_per_mol": -164.1, "centre": "Hf6", "centre's_charge": 1.81, "centre's_neighbours": [{"atoms": "Hf6–O5", "group": "OH(Hf), which leaves", "length_ang": 3.067, "bond_order": 0.07, "charge": -0.85, "hydrogen_bonds_accepted": 0}, {"atoms": "Hf6–O7", "group": "OH", "length_ang": 2.092, "bond_order": 0.61, "charge": -0.87, "hydrogen_bonds_accepted": 1, "angle_from_the_leaving_atom": 87}, {"atoms": "Hf6–O8", "group": "OH", "length_ang": 2.054, "bond_order": 0.7, "charge": -0.9, "hydrogen_bonds_accepted": 1, "angle_from_the_leaving_atom": 61}, {"atoms": "Hf6–O9", "group": "OH", "length_ang": 2.092, "bond_order": 0.61, "charge": -0.86, "hydrogen_bonds_accepted": 1, "angle_from_the_leaving_atom": 77}, {"atoms": "Hf6–F10", "group": "F", "length_ang": 2.019, "bond_order": 0.64, "charge": -0.6, "hydrogen_bonds_accepted": 0, "angle_from_the_leaving_atom": 81}, {"atoms": "Hf6–O12", "group": "OH", "length_ang": 1.996, "bond_order": 0.88, "charge": -0.86, "hydrogen_bonds_accepted": 0, "angle_from_the_leaving_atom": 172}], "other_changing_bonds": [{"atoms": "O9–H21", "length_ang": 1.503, "bond_order": 0.2}, {"atoms": "O11–H21", "length_ang": 1.035, "bond_order": 0.63}]}, {"point": "the products' complex", "molecules": "HfH₇O₅F + HfH₆O₅", "free_energy_at_25_C_kJ_per_mol": {"ωB97M-V": -110.1, "PBE0-D3(BJ)": -86.8, "r²SCAN-D4": -104.8, "LC-ωPBE-D3(BJ)": -109.1, "ωB97M-V in C-PCM": -151.1}, "energy_without_thermal_terms_by_ωB97M-V_kJ_per_mol": -178.8, "centre": "Hf6", "centre's_charge": 1.75, "centre's_neighbours": [{"atoms": "Hf6–O5", "group": "OH(Hf), which leaves", "length_ang": 4.323, "bond_order": 0, "charge": -0.86, "hydrogen_bonds_accepted": 1}, {"atoms": "Hf6–O7", "group": "OH", "length_ang": 2.009, "bond_order": 0.85, "charge": -0.87, "hydrogen_bonds_accepted": 0}, {"atoms": "Hf6–O8", "group": "OH₂", "length_ang": 2.276, "bond_order": 0.35, "charge": -0.72, "hydrogen_bonds_accepted": 0}, {"atoms": "Hf6–O9", "group": "OH", "length_ang": 2.018, "bond_order": 0.82, "charge": -0.88, "hydrogen_bonds_accepted": 0}, {"atoms": "Hf6–F10", "group": "F", "length_ang": 2.023, "bond_order": 0.62, "charge": -0.61, "hydrogen_bonds_accepted": 0}, {"atoms": "Hf6–O11", "group": "OH₂", "length_ang": 2.259, "bond_order": 0.36, "charge": -0.71, "hydrogen_bonds_accepted": 0}, {"atoms": "Hf6–O12", "group": "OH", "length_ang": 2.094, "bond_order": 0.61, "charge": -0.86, "hydrogen_bonds_accepted": 1}]}], "barrier": {"at_25_C_kJ_per_mol": {"ωB97M-V": 58.2, "PBE0-D3(BJ)": 49.6, "r²SCAN-D4": 50.5, "LC-ωPBE-D3(BJ)": 57.1, "ωB97M-V in C-PCM": 69.4}, "range_over_the_methods_kJ_per_mol": 19.8, "that_range_as_percent_of_ωB97M-V's_barrier": 34, "by_ωB97M-V_it_runs": "from intermediate 1 to saddle 2", "its_parts_by_ωB97M-V_kJ_per_mol": {"energy_in_a_vacuum": 94.0, "the_continuum": -38.6, "zero_point_energy": -1.0, "thermal_enthalpy": -3.7, "minus_T_times_entropy": 7.5}, "the_same_rise_by_the_structures'_B3LYP-D4_kJ_per_mol": 49.4}, "rates": [{"celsius": 25, "barrier_by_ωB97M-V_kJ_per_mol": 58.2, "log10_of_the_rate_per_second_with_1_mol_per_L_of_etchant": {"ωB97M-V": 2.6, "PBE0-D3(BJ)": 4.1, "r²SCAN-D4": 3.9, "LC-ωPBE-D3(BJ)": 2.8, "ωB97M-V in C-PCM": 0.6}}, {"celsius": 80, "barrier_by_ωB97M-V_kJ_per_mol": 59.6, "log10_of_the_rate_per_second_with_1_mol_per_L_of_etchant": {"ωB97M-V": 4.0, "PBE0-D3(BJ)": 5.3, "r²SCAN-D4": 5.2, "LC-ωPBE-D3(BJ)": 4.2, "ωB97M-V in C-PCM": 2.4}}], "another_path": {"mechanism": "binding first: the metal takes a new group, beside its waters or in place of one, and the bond breaks afterwards", "points": ["the reactants' complex", {"point": "saddle 3", "what": "Between the two ends of its descents, Hf6–F10 forms.", "unstable_mode_per_cm": "75i", "that_mode_mostly_changes": ["Hf6–F10"], "free_energy_at_25_C_kJ_per_mol": {"ωB97M-V": -62.6, "PBE0-D3(BJ)": -39.0, "r²SCAN-D4": -60.2, "LC-ωPBE-D3(BJ)": -57.5, "ωB97M-V in C-PCM": -98.0}, "energy_without_thermal_terms_by_ωB97M-V_kJ_per_mol": -139.5, "centre": "Hf6", "centre's_charge": 1.75, "centre's_neighbours": [{"atoms": "Hf6–O5", "group": "O(Hf), which leaves", "length_ang": 1.981, "bond_order": 0.89, "charge": -0.83, "hydrogen_bonds_accepted": 0}, {"atoms": "Hf6–O7", "group": "OH", "length_ang": 2.0, "bond_order": 0.87, "charge": -0.86, "hydrogen_bonds_accepted": 0, "angle_from_the_leaving_atom": 107}, {"atoms": "Hf6–O8", "group": "OH", "length_ang": 2.084, "bond_order": 0.64, "charge": -0.86, "hydrogen_bonds_accepted": 1, "angle_from_the_leaving_atom": 91}, {"atoms": "Hf6–O9", "group": "OH", "length_ang": 2.028, "bond_order": 0.8, "charge": -0.89, "hydrogen_bonds_accepted": 0, "angle_from_the_leaving_atom": 98}, {"atoms": "Hf6–F10", "group": "F", "length_ang": 3.038, "bond_order": 0.08, "charge": -0.7, "hydrogen_bonds_accepted": 2, "angle_from_the_leaving_atom": 84}, {"atoms": "Hf6–O12", "group": "OH₂", "length_ang": 2.323, "bond_order": 0.31, "charge": -0.74, "hydrogen_bonds_accepted": 0, "angle_from_the_leaving_atom": 137}]}, {"point": "intermediate 2", "what": "an intermediate with the bond whole, and a new group other than water on the metal", "molecules": "Hf₂H₁₃O₁₀F", "free_energy_at_25_C_kJ_per_mol": {"ωB97M-V": -140.8, "PBE0-D3(BJ)": -108.4, "r²SCAN-D4": -131.9, "LC-ωPBE-D3(BJ)": -133.6, "ωB97M-V in C-PCM": -182.4}, "energy_without_thermal_terms_by_ωB97M-V_kJ_per_mol": -216.3, "centre": "Hf6", "centre's_charge": 1.72, "centre's_neighbours": [{"atoms": "Hf6–O5", "group": "O(Hf), which leaves", "length_ang": 1.974, "bond_order": 0.91, "charge": -0.83, "hydrogen_bonds_accepted": 0}, {"atoms": "Hf6–O7", "group": "OH", "length_ang": 2.07, "bond_order": 0.66, "charge": -0.86, "hydrogen_bonds_accepted": 1, "angle_from_the_leaving_atom": 94}, {"atoms": "Hf6–O8", "group": "OH₂", "length_ang": 2.312, "bond_order": 0.32, "charge": -0.74, "hydrogen_bonds_accepted": 0, "angle_from_the_leaving_atom": 88}, {"atoms": "Hf6–O9", "group": "OH", "length_ang": 2.028, "bond_order": 0.8, "charge": -0.89, "hydrogen_bonds_accepted": 0, "angle_from_the_leaving_atom": 101}, {"atoms": "Hf6–F10", "group": "F", "length_ang": 2.02, "bond_order": 0.63, "charge": -0.61, "hydrogen_bonds_accepted": 0, "angle_from_the_leaving_atom": 103}, {"atoms": "Hf6–O12", "group": "OH₂", "length_ang": 2.351, "bond_order": 0.28, "charge": -0.7, "hydrogen_bonds_accepted": 0, "angle_from_the_leaving_atom": 167}]}, {"point": "saddle 4", "what": "Between the two ends of its descents, H21 moves from O11 to O5.", "unstable_mode_per_cm": "1294i", "that_mode_mostly_changes": ["O11–H21", "O5–H21"], "free_energy_at_25_C_kJ_per_mol": {"ωB97M-V": -95.9, "PBE0-D3(BJ)": -69.6, "r²SCAN-D4": -92.9, "LC-ωPBE-D3(BJ)": -94.6, "ωB97M-V in C-PCM": -145.5}, "energy_without_thermal_terms_by_ωB97M-V_kJ_per_mol": -157.8, "centre": "Hf6", "centre's_charge": 1.78, "centre's_neighbours": [{"atoms": "Hf6–O5", "group": "OH(Hf), which leaves", "length_ang": 2.121, "bond_order": 0.54, "charge": -0.88, "hydrogen_bonds_accepted": 0}, {"atoms": "Hf6–O4", "group": "OH₂", "length_ang": 2.264, "bond_order": 0.35, "charge": -0.73, "hydrogen_bonds_accepted": 0, "angle_from_the_leaving_atom": 82}, {"atoms": "Hf6–O7", "group": "OH", "length_ang": 2.047, "bond_order": 0.71, "charge": -0.85, "hydrogen_bonds_accepted": 1, "angle_from_the_leaving_atom": 93}, {"atoms": "Hf6–O8", "group": "OH", "length_ang": 2.006, "bond_order": 0.86, "charge": -0.86, "hydrogen_bonds_accepted": 0, "angle_from_the_leaving_atom": 155}, {"atoms": "Hf6–F10", "group": "F", "length_ang": 1.995, "bond_order": 0.68, "charge": -0.58, "hydrogen_bonds_accepted": 0, "angle_from_the_leaving_atom": 97}, {"atoms": "Hf6–O11", "group": "OH", "length_ang": 2.276, "bond_order": 0.37, "charge": -0.85, "hydrogen_bonds_accepted": 1, "angle_from_the_leaving_atom": 64}], "other_changing_bonds": [{"atoms": "O5–H21", "length_ang": 1.215, "bond_order": 0.39}, {"atoms": "O11–H21", "length_ang": 1.228, "bond_order": 0.4}]}, "intermediate 1", "saddle 2", "the products' complex"], "barrier_at_25_C_kJ_per_mol": {"ωB97M-V": 58.2, "PBE0-D3(BJ)": 49.6, "r²SCAN-D4": 50.5, "LC-ωPBE-D3(BJ)": 57.1, "ωB97M-V in C-PCM": 69.4}}, "net_reaction": {"about": "That bond's reaction with the neutral reagent, between separate molecules in the continuum with no explicit water, each at 1 mol/L but for water, which is pure. Against eight measured equilibria, ωB97M-V's net reactions are 28 kJ/mol (109%) too favourable for the four in which HF replaces a borate's OH, and 6 (47%) off on average for the rest. Against the NBS tables (Wagman et al., J. Phys. Chem. Ref. Data 11, Suppl. 2, 1982), ωB97M-V in SMD hydrates a lone HF 14 kJ/mol (43%) too weakly, and a water 4 kJ/mol (16%) too strongly, which by itself makes the side with HF too high.", "smiles": "F + [OH][Hf]([OH])([OH])[O][Hf]([OH])([OH])[OH] >> [OH][Hf]([OH])([OH])[F] + [OH][Hf]([OH])([OH])[OH]", "free_energy_at_25_C_kJ_per_mol": {"ωB97M-V": -49.7, "PBE0-D3(BJ)": -47.3, "r²SCAN-D4": -50.1, "LC-ωPBE-D3(BJ)": -52.9, "CCSD(T)": -40.8, "ωB97M-V in C-PCM": -46.7}, "energy_without_thermal_terms_by_ωB97M-V_kJ_per_mol": -29.5}, "other_saddles_or_held_points": {"about": "These are the structures' own B3LYP-D4 energies, with no thermal terms, above the reactants' complex. None is on the paths above.", "list": [{"between": ["the products' complex", "an intermediate with the bond whole, and a new group other than water on the metal"], "is_a_saddle": true, "energy_kJ_per_mol": 4.0, "changing_bonds_ang": ["O–Hf 3.11"]}, {"between": ["intermediate 1", "an intermediate with the bond whole, and a new group other than water on the metal"], "is_a_saddle": true, "energy_kJ_per_mol": 10.2, "changing_bonds_ang": ["O–H 1.29", "O–H 1.05", "O–H 1.15", "O–H 1.49"]}]}, "starts_in_the_search": 10141, "series": ["M(OH)₃–OM(OH)₃, in which what changes is the element M", "Hf(OH)₃ bound to a metal through O, in which what changes is the group that leaves", "Hf(OH)₃–OHf(OH)₃ with each etchant"], "structures_ang": {"the separate cluster": ["O -1.800 1.002 2.934", "Hf -0.548 -0.175 1.911", "O -1.511 -1.560 0.855", "O 0.728 -0.978 3.224", "O 0.408 0.819 0.498", "Hf 0.603 0.547 -1.441", "O 2.437 0.015 -1.981", "O -0.698 -0.933 -1.832", "O 0.066 2.229 -2.377", "H -2.575 1.449 2.565", "H -1.360 -1.530 -0.115", "H 1.362 -1.684 3.034", "H 3.184 -0.222 -1.414", "H -0.691 -1.492 -2.621", "H 0.396 2.512 -3.241"], "the reactants' complex": ["O -0.798 -0.055 2.203", "Hf 1.390 -0.141 1.565", "O 3.221 -0.499 0.795", "O 1.613 -1.100 3.330", "O 0.498 0.624 -0.266", "Hf -1.243 0.184 -1.489", "O -2.333 0.525 0.196", "O -2.747 -0.033 -2.729", "O -0.424 1.752 -2.612", "F 1.574 2.739 -1.846", "O 0.756 -2.134 0.629", "O -0.509 -1.711 -1.607", "O 1.783 1.730 2.203", "H -1.479 0.148 1.483", "H 3.458 -1.322 0.346", "H 0.671 2.348 -2.263", "H -3.282 0.336 0.222", "H -3.420 -0.021 -3.415", "H -0.831 2.067 -3.431", "H -1.149 -0.786 2.734", "H 0.254 -2.074 -0.246", "H 0.258 -2.739 1.199", "H -1.026 -2.419 -2.017", "H 0.934 -1.287 3.991", "H 1.779 2.516 1.639", "H 1.051 1.350 -0.615"], "saddle 1": ["O -2.465 0.786 -0.051", "Hf -0.561 1.728 0.740", "O -1.517 2.407 2.352", "O -0.683 3.427 -0.308", "O 0.135 0.635 -1.044", "Hf 0.892 -1.335 -1.351", "O 2.308 -1.313 -2.734", "O 1.095 -2.953 -0.176", "O -0.571 -1.910 -2.604", "F -1.801 -1.622 -0.134", "O -0.564 -0.392 1.682", "O 2.331 -0.459 0.217", "O 1.399 1.728 1.340", "H -2.330 -0.220 -0.173", "H -1.972 2.002 3.101", "H -0.218 3.653 -1.125", "H 3.192 -1.698 -2.657", "H 0.566 -3.751 -0.319", "H -1.429 -1.976 -2.149", "H -3.264 0.906 0.485", "H 0.319 -0.761 1.841", "H -1.038 -1.041 1.069", "H 2.723 -1.062 0.868", "H 2.068 0.383 0.708", "H 1.631 1.828 2.275", "H -0.248 1.011 -1.853"], "intermediate 1": ["O 1.880 0.380 -0.946", "Hf 1.537 -1.570 0.152", "O 2.956 -1.103 1.497", "O 2.755 -2.412 -1.233", "O -0.065 -0.348 0.992", "Hf -1.612 1.074 0.363", "O 0.006 2.041 -0.530", "O -0.900 2.346 2.188", "O -2.055 -0.281 -1.112", "F -2.682 0.258 1.875", "O -0.070 -1.894 -1.434", "O -2.960 2.418 -0.145", "O 0.905 -3.199 1.160", "H 1.159 1.106 -0.847", "H 3.651 -0.437 1.414", "H 2.525 -2.635 -2.145", "H -0.134 2.780 -1.138", "H -1.540 2.561 2.886", "H -2.614 -0.055 -1.869", "H 2.110 0.323 -1.886", "H -0.880 -1.281 -1.392", "H 0.207 -1.945 -2.362", "H -3.606 3.095 -0.359", "H -0.423 3.169 1.993", "H 0.110 -3.720 0.991", "H -0.258 -0.672 1.886"], "saddle 2": ["O -3.105 0.806 1.339", "Hf -1.298 -0.667 1.167", "O -2.528 -2.154 0.655", "O -1.473 0.081 -0.957", "O 0.498 -1.467 0.797", "Hf 2.438 0.009 -1.065", "O 0.743 0.841 -1.965", "O 1.740 -1.838 -1.630", "O 2.107 1.407 0.456", "F 3.770 -0.906 0.145", "O -0.271 1.310 1.336", "O 3.805 0.707 -2.341", "O -1.416 -0.895 3.154", "H -3.774 0.598 2.012", "H -2.893 -2.451 -0.188", "H -1.921 -0.506 -1.585", "H 0.694 1.805 -2.041", "H 1.118 -1.902 -2.369", "H 2.727 1.419 1.200", "H -3.594 1.012 0.526", "H 0.700 1.391 0.985", "H -0.735 2.135 1.129", "H 3.570 1.118 -3.186", "H -0.593 0.390 -1.399", "H -1.070 -0.344 3.868", "H 0.761 -1.900 -0.042"], "the products' complex": ["O -0.705 -1.740 0.835", "Hf 0.453 -2.200 -1.032", "O 1.415 -2.571 -2.694", "O 0.083 -4.108 -0.480", "O -1.004 -0.986 -1.815", "Hf -0.495 2.348 0.889", "O -2.166 3.438 0.656", "O 1.332 1.018 1.161", "O -0.087 2.930 2.778", "F 0.652 3.725 -0.049", "O -0.395 1.483 -1.195", "O -1.576 0.594 1.261", "O 1.947 -1.187 -0.067", "H -1.060 -0.782 1.022", "H 1.893 -2.751 -3.508", "H 0.467 -4.841 -0.982", "H -3.074 3.207 0.891", "H 1.709 0.939 2.049", "H 0.675 2.676 3.316", "H -0.380 -2.097 1.675", "H -0.649 0.535 -1.441", "H 0.290 1.772 -1.817", "H -2.536 0.589 1.140", "H 1.566 0.164 0.664", "H 2.817 -1.127 -0.488", "H -1.174 -1.026 -2.767"], "saddle 3": ["O -2.709 1.794 -0.568", "Hf -0.721 1.456 -0.741", "O -1.343 -0.581 -1.475", "O -0.056 3.341 -0.606", "O -0.239 0.776 1.052", "Hf 0.700 -0.675 2.022", "O 1.774 0.194 3.469", "O 2.141 -0.803 0.522", "O -0.841 -1.299 3.183", "F -0.588 -2.457 -0.074", "O -0.818 1.845 -3.033", "O 0.992 -2.966 1.768", "O 1.292 0.649 -1.403", "H 1.374 0.219 -2.268", "H -2.283 -0.711 -1.674", "H -0.124 4.065 -1.242", "H 2.564 0.723 3.287", "H 2.613 -1.613 0.285", "H -1.217 -2.176 3.328", "H -3.083 2.683 -0.631", "H -1.035 -1.385 -0.900", "H -0.962 1.081 -3.616", "H 0.370 -3.039 0.973", "H 0.593 -3.497 2.476", "H 1.701 0.022 -0.701", "H -0.094 2.353 -3.435"], "intermediate 2": ["O 3.250 -0.527 1.748", "Hf 0.914 -0.561 1.564", "O 1.065 0.617 3.218", "O 1.429 -1.543 -0.211", "O -0.975 -0.263 1.020", "Hf -1.995 0.250 -0.589", "O -0.733 1.823 -1.059", "O -0.521 -1.040 -1.819", "O -3.501 1.325 0.239", "F -3.216 -1.332 -0.878", "O 1.402 1.372 0.358", "O -2.793 0.694 -2.756", "O 0.724 -2.265 2.659", "H 3.801 -0.629 0.956", "H 1.755 1.245 3.465", "H 2.305 -1.574 -0.618", "H -0.626 2.232 -1.927", "H -0.871 -1.861 -2.196", "H -3.359 2.176 0.676", "H 3.653 0.188 2.267", "H 0.629 1.616 -0.252", "H 2.189 1.326 -0.206", "H -3.175 -0.035 -3.271", "H -2.217 1.180 -3.369", "H 0.576 -3.119 2.231", "H 0.291 -1.295 -1.252"], "saddle 4": ["O 0.033 -2.214 0.150", "Hf -1.071 -0.781 1.114", "O -2.245 1.039 1.971", "O 1.880 -0.943 -1.127", "O 0.311 0.676 0.648", "Hf 1.480 1.283 -1.014", "O -0.064 1.060 -2.338", "O 3.162 1.407 -2.100", "O -1.954 -0.019 -0.873", "F 1.241 3.250 -0.790", "O 2.561 1.191 0.987", "O -2.871 -1.721 1.194", "O -0.446 -1.206 2.984", "H 2.133 -1.337 -1.975", "H -1.929 1.925 1.730", "H 1.178 -1.539 -0.697", "H -1.290 0.375 -1.522", "H 3.926 0.825 -2.202", "H -2.537 -0.610 -1.371", "H -0.322 -3.060 -0.156", "H 1.405 0.815 1.158", "H 3.192 0.467 1.107", "H -3.209 1.053 1.856", "H -3.679 -1.590 0.682", "H -0.929 -1.021 3.801", "H 0.046 0.674 -3.219"]}, "run_times": ["search by a learned potential (OrbMol-v2) plus a model of solvation (26 atoms): 727 s on 32 vCPUs (AMD EPYC).", "convergence of saddles, with the descents to their ends, by B3LYP-D4 in C-PCM water, in PySCF, 8 runs (26 atoms): 857 to 1,399 s each on 16 vCPUs (AMD EPYC, Intel Xeon).", "relaxation of the lowest candidates by B3LYP-D4 in C-PCM water, in PySCF, 6 runs (26 atoms): 110 to 773 s each on 16 vCPUs (AMD EPYC, Intel Xeon).", "search by a learned potential (OrbMol-v2) plus a model of solvation, 5 runs (11 to 26 atoms): 125 to 2,005 s each on 16 vCPUs (AMD EPYC, Intel Xeon).", "vibrations by B3LYP-D4 in C-PCM water, in PySCF, 9 runs (26 atoms): 536 to 1,301 s each on 32 vCPUs (AMD EPYC, Intel Xeon).", "def2-TZVPD single points in PySCF, in four functionals in SMD water, and in ωB97M-V also in C-PCM and a vacuum, 13 runs (26 atoms): 630 to 1,018 s each on 8 vCPUs (AMD EPYC, Intel Xeon).", "relaxation of the lowest candidates by B3LYP-D4 in C-PCM water, in PySCF (15 atoms): 427 s on 8 vCPUs (AMD EPYC).", "vibrations by B3LYP-D4 in C-PCM water, in PySCF (15 atoms): 311 s on 16 vCPUs (AMD EPYC).", "relaxation of the lowest candidates by B3LYP-D4 in C-PCM water, in PySCF, 8 runs (2 to 11 atoms): 12 to 189 s each on 4 vCPUs (AMD EPYC, Intel Xeon).", "vibrations by B3LYP-D4 in C-PCM water, in PySCF, 5 runs (2 to 11 atoms): 7 to 174 s each on 4 vCPUs (AMD EPYC, Intel Xeon).", "def2-TZVPD single points in PySCF, in four functionals in SMD water, and in ωB97M-V also in C-PCM and a vacuum, 6 runs (2 to 15 atoms): 11 to 422 s each on 4 vCPUs (AMD EPYC, Intel Xeon).", "search by a learned potential (OrbMol-v2) plus a model of solvation, 3 runs (2 to 9 atoms): 11 to 290 s each on 4 vCPUs (AMD EPYC)."]}